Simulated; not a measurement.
{"formula": "Mg3WO6", "space_group": "R-3", "property": "point defect", "of": {"defect": "Al on Mg's site"}, "method": {"name": "r²SCAN supercell at one k-point, searched from several starting structures in PBEsol, corrected for its size, and set against HSE06's band edges", "program": "VASP 6.6.1, with our DFT code for the band edges and the permittivity, and pydefect 0.10.1 for the correction"}, "notes": ["Charges from +1 to −1 were calculated, in a supercell of 80 atoms whose images lie 10.2 Å apart. There, at one mean-value k-point, away from Γ, VASP relaxed ten defect structures with PBEsol, and then, with r²SCAN, the best at each charge that the defect held. A relaxation stops, often at its first step in the second functional, once it is predicted to gain under 4 meV more in the first or 8 meV in the second, and that gain is counted. One that runs out of steps may have up to 50 meV left. The size correction (after Kumagai and Oba) uses a static permittivity of 15 to 22 by axis.", "The remaining notes are on the crystal's structure and ground state.", "In a wide-gap oxide of Ti, V, Nb, Ta, Mo or W, the gap in r²SCAN is typically 0 to 15% below the measured edge of absorption, by our tests.", "With spin–orbit coupling a gap in r²SCAN is usually too narrow, so it needn't be nearer the real one than the gap without."], "caution": "Some of these results are doubtful; see the notes after them.", "structure": {"cell": {"a": 8.619, "c": 10.155}, "sites": [["Mg", "18f", 0.0423, 0.2698, 0.2075], ["W", "3a", 0, 0, 0], ["W", "3b", 0, 0, 0.5], ["O", "18f", 0.0211, 0.1862, 0.8859], ["O", "18f", 0.0248, 0.1979, 0.3974]], "relaxed_in": "r²SCAN", "starting_structure": "a calculated one from the Alexandria database"}, "values": {"host_band_gap_eV": 4.81, "stable_charges": [1, 0], "transition_levels": [{"charges": "+1/0", "above_valence_band_eV": 3.92, "below_conduction_band_eV": 0.89}], "formation_energy_with_fermi_level_at_valence_band_top_eV": {"+1": -2.62, "0": 1.3, "-1": 6.8}, "formation_energy_with_fermi_level_in_mid_gap_eV": -0.22, "growth_for_these_energies": {"favours_the_defect": "most", "chemical_potentials_from_elements_at_0_K_eV": {"Al": -3.43, "Mg": -2.62}, "in_equilibrium_with": ["the phases into which the crystal would decompose, in its place", "elemental W", "solid MgO from the Materials Project", "solid MgWO₄ from the Materials Project", "solid MgAl₂O₄ from the Materials Project"]}, "unpaired_electrons": {"+1": 0, "0": 1}, "capture_of_a_carrier": {"charge_before": 0, "captures": "hole", "zero_phonon_line_eV": 3.92, "relaxation_energy_eV": 1.0, "mean_phonon_energy_meV": 78, "huang_rhys_factor": 12.9, "classical_barrier_to_nonradiative_capture_eV": 2.12, "emission_peak_if_radiative_eV": 2.91, "emission_width_at_300_K_eV": 0.69}}, "ground_state": {"method": "r²SCAN", "program": "our DFT code", "energy_above_hull_meV_per_atom": 33, "magnetic_order": "none"}, "notes_on_the_results": {"notes": ["Aligned by the mean electrostatic potential, HSE06's valence-band top lies 0.76 eV below r²SCAN's, and its conduction-band bottom 0.40 eV above r²SCAN's, whose gap is 3.65 eV with the supercell's settings. These values leave out spin–orbit coupling, which narrows the ground state's gap by 0.10 eV. Unless it is said below, a deep level stays put while those edges move, so its depth changes by that edge's shift.", "At a charge of +1, it has 6 O at 1.88 to 2.06 Å, where Mg had 6 O at 2.01 to 2.22 Å. At a charge of 0, with one unpaired electron and 76% of the atoms' spin on one W, it has 6 O at 1.88 to 2.06 Å, where Mg had 6 O at 2.01 to 2.22 Å.", "These energies put the crystal 33 meV per atom above its competing phases of other formulas, so it is taken as level with them, which narrows the chemical potentials' range or fixes them.", "At a charge of 0 the defect can capture a hole from the valence-band top, which frees 3.92 eV. The atoms then move, by 1.4 amu^½ Å in mass-weighted distance, and give 1.00 eV to phonons, so the emission peaks at 2.91 eV. Of that relaxation, 0.38 eV is the correction for the cell's size, mostly for the ions' polarisation beyond it. The motion and its forces are only those within the cell. By the forces that set off that motion, the phonons' mean energy is 78 meV, and so the Huang–Rhys factor is 13. That makes the band 0.66 eV wide at half its height in the cold, and 0.69 eV at 300 K. The two states' parabolas cross 2.1 eV up, which is the classical barrier to capture without light. Any error in HSE06's gap passes into these energies. Stiff modes rule the phonons' mean energy, so the Huang–Rhys factor is a lower bound. The hole is taken from its band's edge, though by this method it first traps itself in this crystal, by 1.02 eV, which would lower the zero-phonon line by as much. In our tests in GaN, this method's emission peaks were 0.15 to 0.9 eV too low.", "At a charge of −1 the extra electrons spread widely from each of the search's usual starting structures that settled in PBEsol, whose conduction band lies too low. A DX centre isn't ruled out.", "O₂ is taken as no richer than at 1000 K and 1 bar, and all else is at 0 K. With the Fermi level less than 2.62 eV above the valence-band top its energy is below zero, so it would form until it had pushed the Fermi level back.", "At a charge of −1, where it isn't stable, the last carriers may be the band's own, which only so small a cell holds near the defect. Only the nearest neighbours are listed, so longer bonds may be left out. In such a compound of W, HSE06's gap may be too wide as well as too narrow, and the levels' depths err with it. The edges' error also passes into the formation energies of charged states, and of those with a shallow or localised carrier."], "on_the_method": {"known_error": "Twenty donors' levels were 0.15 eV from measured ones on average, but the seven deeper than 0.1 eV were 0.4 off and the worst 1.4; formation energies were 0.5 eV off for Schottky and Frenkel pairs, nearly all in halides, and a like calculation of neutral oxygen vacancies was 0.8 eV off."}}, "run_times": {"this_property": ["Our DFT code, r²SCAN single point (20 atoms, 54 k-points): 12 s on 4 vCPUs (AMD EPYC).", "Our DFT code, HSE06 single point with band energies (20 atoms, 3×3×3 k-mesh, bands at 5 k-points): 60 s on 16 vCPUs (AMD EPYC).", "Our DFT code, r²SCAN single point with band energies (20 atoms, 108 k-points, bands at 4 k-points): 12 s on 4 vCPUs (AMD EPYC).", "Our DFT code, r²SCAN DFPT Γ-point phonons, permittivity and Born charges with their ground state (20 atoms, 54 k-points, further k-points of its own for the field's response): 34 s on 16 vCPUs (AMD EPYC).", "pydefect, finite-size charge corrections, 12 runs: 2 to 3 s each on 4 vCPUs (Intel Xeon), summing to 25 s.", "Its runs, timed or not, include those on the perfect crystal, and any on an element, but not those behind its hull of competing phases."]}}